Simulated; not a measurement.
{"formula": "LiYW2O8", "space_group": "P2/c", "property": "refractive index and optical absorption", "method": {"name": "r²SCAN by independent particles, moved to HSE06's gap, without excitons, local fields, phonons or spin–orbit coupling", "program": "dft", "known_error": "In our tests on 54 crystals with direct gaps over 1.2 eV, it missed the refractive index measured below the gap by 3% on average, while Abbe numbers were about a quarter too high, and absorption near the edge was often only half the measured."}, "notes": ["If p, d or f levels of W form a band edge, spin–orbit coupling mixes them, which can brighten a weak or forbidden transition, though not one that parity forbids, and can shrink the spread between polarisations.", "The onsets share the error of HSE06's gap. In our tests on 35 oxides of early transition metals to which it gave over 4 eV, HSE06's gap was always wider than the measured one, mostly an edge of absorption, by 1.0 eV on average.", "Coordinates of k are in the reciprocal axes of the conventional cell.", "The remaining notes are on the crystal's structure and ground state.", "In a wide-gap oxide of Ti, V, Nb, Ta, Mo or W, the gap in r²SCAN is typically 0 to 15% below the measured edge of absorption, by our tests."], "structure": {"cell": {"a": 4.973, "b": 5.891, "c": 10.895, "beta": 113.89}, "sites": [["Li", "2e", 0, 0.2466, 0.25], ["Y", "2f", 0.5, 0.8113, 0.25], ["W", "4g", 0.266, 0.3204, 0.018], ["O", "4g", 0.1489, 0.3923, 0.5954], ["O", "4g", 0.2256, 0.1309, 0.1363], ["O", "4g", 0.2861, 0.1334, 0.893], ["O", "4g", 0.3515, 0.4132, 0.387]], "relaxed_in": "r²SCAN", "starting_structure": "a calculated one from the Materials Project"}, "values": {"refractive_index_at_long_wavelengths": 2.07, "electronic_permittivity": 4.29, "refractive_index_at_589_nm": 2.12, "refractive_index_at_589_nm_by_polarisation": {"along b": 2.07, "nearly perpendicular to the bc plane": 2.11, "at 8° from c": 2.18}, "birefringence_at_long_wavelengths": 0.096, "birefringence_at_589_nm": 0.104, "abbe_number": 31, "onset_of_direct_absorption_at_1_per_μm_eV": 5.28, "onset_above_band_gap_eV": 0.16, "onset_of_direct_absorption_at_10_per_μm_eV": 5.36, "direct_absorption_at_589_nm_per_μm": 0, "efficiency_of_an_ideal_solar_cell_0.5_μm_thick_by_direct_absorption_percent": 0.0}, "ground_state": {"method": "r²SCAN", "program": "dft", "energy_above_hull_meV_per_atom": 0, "magnetic_order": "none"}, "notes_on_the_results": {"notes": ["Every transition is moved up by 1.06 eV, which makes the least direct gap 5.23 eV, as in HSE06. The band gap in HSE06 is 5.12 eV, and without phonons nothing is absorbed between the two.", "The transition across r²SCAN's least direct gap, at the zone-boundary point k = (0, 0.5, 0), is forbidden or nearly so: its Kane energy 2|p|²/m is under 0.01 eV. The first transition at that point whose mean Kane energy is 1 eV or more lies 0.12 eV higher.", "Some polarisation reaches 1 per μm at 5.26 eV, and at 5.36 eV all of them do, a spread of 0.10 eV. The first polarisation lies along b and the last at 11° from c, 90° apart.", "Up to 12 eV, the mean ε₂, smoothed, has peaks of 7.4 at 6.7 eV and 4.7 at 9.9 eV."]}, "run_times": {"this_property": ["HSE06 single point with band energies (24 atoms, 16 k-points, bands at 4 k-points): 23 s on 16 vCPUs (AMD EPYC).", "r²SCAN single point with independent-particle optics, 2 runs (24 atoms, 75 k-points): 28 s (1 k-point for the optics, 70 empty bands) and 9.5 min (96 empty bands) on 4 vCPUs (AMD EPYC).", "Together these used 46 vCPU-minutes."]}}